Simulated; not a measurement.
{"formula": "LiH", "space_group": "Fm-3m", "property": "the gap in a hybrid whose exact exchange follows the crystal's screening at every distance", "method": {"name": "a range-separated dielectric-dependent hybrid, starting from the crystal as relaxed in r²SCAN", "program": "dft", "run_in": "DD-RSH-CAM", "in_general": "DD-RSH-CAM (Chen et al., 2018, Phys. Rev. Materials 2, 073803) has full exact exchange at short range, and at long range a share 1/ε∞, by r²SCAN. Elements beyond Ni bring spin–orbit coupling, except beside some lanthanides. Zero-point motion is omitted. On 37 semiconductors without O or Cu, at measured cells, its mean error was 0.16 eV, and plain HSE06's 0.22. Many oxides' gaps are 0.5 to 1 eV too wide. The DFT code gives the permittivity, the screening and the levels. Our own scripts fit the range, and find the band edges, taking levels between the k-mesh's points from a like hybrid of shorter range."}, "notes": ["The DFT code calculated the crystal as relaxed in r²SCAN, with no atom moved, and made its orbitals self-consistent in the dielectric-dependent hybrid DD-RSH-CAM. Here its share of exact exchange falls from 100% at short range to 25.7% at long range, and the rest is PBE's. The share is half way down when two electrons are 0.41 Å apart.", "The share at long range is the inverse of the electronic permittivity, which by perturbation theory in r²SCAN is 3.89."], "structure": {"cell": {"a": 4.006}, "sites": [["Li", "4a", 0, 0, 0], ["H", "4b", 0.5, 0.5, 0.5]], "relaxed_in": "r²SCAN", "starting_structure": "a measured one, of the deuterated compound, from the Crystallography Open Database"}, "values": {"band_gap_by_DD-RSH-CAM_in_eV": 5.09, "excess_of_the_least_direct_gap_over_the_band_gap_by_DD-RSH-CAM_in_eV": 0, "electronic_permittivity_by_r²SCAN": 3.89, "inverse_range_of_the_screening_in_Å⁻¹": 1.17}, "notes_on_the_results": {"notes": ["The inverse range, μ = 1.17 Å⁻¹, is fitted to the screening, as calculated at 64 wavevectors in the random-phase approximation on r²SCAN's bands.", "Band gap in DD-RSH-CAM, without spin–orbit coupling: 5.09 eV, direct, at X."]}, "run_times": {"this_calculation": ["r²SCAN DFPT permittivity and Born charges with their ground state (2 atoms, 8×8×8 k-mesh, 10×10×10 k-mesh for the field's response in a reduced basis): 4 s on 4 vCPUs (Intel Xeon).", "RPA@r²SCAN dielectric matrix at one q-point with its ground state (2 atoms, 3×3×3 k-mesh, 144 empty bands, 150 eV screening cutoff): 1 s on 4 vCPUs (Intel Xeon).", "DD-RSH-CAM single point (2 atoms, 7×7×7 k-mesh): 1 s on 16 vCPUs (Intel Xeon).", "DD-RSH-CAM's screened stand-in single point with band energies (2 atoms, 7×7×7 k-mesh, bands at 2 k-points): 4 s on 16 vCPUs (AMD EPYC).", "Together these used 1.7 vCPU-minutes."]}}